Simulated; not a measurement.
{"property": "how strain changes a hop's barrier", "host": "germanium", "formula": "Ge", "defect": "an interstitial Li", "symbol": "Li_i", "method": "Plane-wave PAW DFT, in a supercell of 256 sites with one k-point away from Γ, Gaussian smearing of 0.01 eV and no symmetry, at 0 K and without vibrations, dispersion or spin–orbit coupling. The starts are the lowest form and the highest saddle of the lowest path for long-range travel that a search with elastic bands had found in r²SCAN, without strain and with an older build. r²SCAN relaxed the atoms to 0.005 eV/Å without strain, and to 0.01 at each strain of the series. The saddle, to twice those forces, came from a minimum-mode search that tested its curvature and order once but not its ends, and was mostly followed by relaxations across that mode and our own Newton steps along it. HSE06 and PBEsol each moved the atoms again, without strain. Each method has its own lattice and elastic constants, and its cutoff's middle is 450 eV in r²SCAN, 390 eV in HSE06 and 390 eV in PBEsol. Each relaxed cell was searched for lower electronic states. A strained one starts from the unstrained structure and magnetic order, so another form may come lower under strain. Dipoles come from the stress less the perfect supercell's, averaged over the defect's own symmetry. Charged formation energies have Kumagai and Oba's correction, with r²SCAN's static permittivity and its slope in the strain. Their dipoles take the band edge's own slope, in place of the program's estimated offset. A barrier is a plain difference of energies.", "known_error": "This kind missed its check against measurements. The main methods missed five measured migration volumes, all small, by 93% of their mean size on average. Only one was in a host with a gap, germanium, where r²SCAN has the right sign but over twice the size. No saddle's anisotropy was checked. A migration volume can depend on the supercell's size, mostly in oxides and Ge. In r²SCAN a larger supercell changed 13 of 77 migration volumes by over 10% and 0.5 Å³, with a median of 19% among those. Ten of them were among the 32 in oxides, and two among the five in Ge.", "definitions": "Strain and stress are positive in tension. The conventional cell's a lies along x and its b in the plane of x and y, and tensors are listed as xx, yy, zz, yz, xz and xy. The elastic dipole is minus the formation energy's slope in the strain, with the atoms' chemical potentials fixed. The relaxation volume is that energy's slope in the pressure, where 1 Å³ is 6.24 meV/GPa. It's the crystal's change of volume at a fixed number of sites. An atom's listed neighbours are only its nearest, and may leave out bonds that are over about a tenth longer. A charged defect's values depend on where its electrons go, and have the Fermi level tied to the valence band's top unless they name the conduction band. Where a strain splits either edge, dipoles and slopes take its mean. Germanium's gap and conduction edge are taken at L, as in the real crystal, though a method can put Γ lower. The barrier is the saddle's energy over the lowest form's, which needn't lie beside it, and leaves out the defect's formation. The migration dipole is the saddle's less the mean over the lowest form's orientations, and a positive migration volume means that pressure raises the barrier. Under biaxial strain the crystal is a film on the named plane with a free face, and under uniaxial stress a bar along the named direction with free sides, both by linear elasticity. Slopes are for the printed orientation under each equivalent plane or direction. The series takes at each sign the one that lowers the energy most, as if the defect could turn, and does so for the form and the saddle separately, so it gives the easiest copy of this hop, which needn't be enough for long-range travel. The barrier's slopes hold only while a strain splits the lowest form's orientations by less than kT.", "notes": ["In this host relaxation volumes, and the slopes that follow from them, depend on the supercell's size. In r²SCAN a larger supercell changed 9 of 13 tested states' relaxation volumes in this host by 12 to 36%.", "This charge needn't be the stable one at a given Fermi level."], "host_crystal": {"space_group": "Fd-3m", "a_b_c_Å": {"r²SCAN": [5.676, 5.676, 5.676], "HSE06": [5.686, 5.686, 5.686], "PBEsol": [5.676, 5.676, 5.676]}, "volume_per_atom_Å3": {"r²SCAN": 22.86, "HSE06": 22.98, "PBEsol": 22.85}, "bulk_modulus_GPa": {"r²SCAN": 72, "HSE06": 72, "PBEsol": 68}, "elastic_constants_in_r²SCAN_GPa": {"C11": 127, "C12": 44, "C44": 67}, "band_gap_eV": {"r²SCAN": 0.43, "HSE06": 0.74, "PBEsol": 0.09}, "gap_under_pressure_meV_per_GPa": {"r²SCAN": 46.5, "HSE06": 50.6, "PBEsol": 44.1}}, "lowest_form": {"charge": 1, "net_spin_μB": 0, "structure_in_r²SCAN": {"point_group_within_0.04_Å": "-43m", "in_words": "One Li lies between the sites, with 4 Ge at 2.54 Å and 6 Ge at 2.86 to 2.87 Å.", "nearest_atoms_Å": ["Li 0.00 0.00 0.00", "Ge -1.47 -1.47 1.47", "Ge 1.47 1.47 1.47", "Ge 1.47 -1.47 -1.47", "Ge -1.47 1.47 -1.47", "Ge 0.00 0.00 -2.87", "Ge 0.00 -2.86 0.00", "Ge 2.86 0.00 0.00", "Ge -2.87 0.00 0.00", "Ge 0.00 2.86 0.00", "Ge 0.00 0.00 2.86"]}, "Bader_charges_and_volumes_in_r²SCAN": "Li +0.87 e and 3.3 Å³", "elastic_dipole_eV": {"r²SCAN": [4.1, 4.1, 4.1, 0.0, 0.0, 0.0], "HSE06": [3.8, 3.8, 3.8, 0.0, 0.0, 0.0], "PBEsol": [3.8, 3.8, 3.8, 0.0, 0.0, 0.0]}, "relaxation_volume_Å3": {"r²SCAN": 9.1, "HSE06": 8.4, "PBEsol": 9.0}, "relaxation_volume_with_the_Fermi_level_at_the_conduction_band_Å3": {"r²SCAN": 16.5, "HSE06": 16.5, "PBEsol": 16.0}}, "saddle": {"charge": 1, "net_spin_μB": 0, "structure_in_r²SCAN": {"point_group_within_0.04_Å": "-3m", "in_words": "One Li lies between the sites, with 6 Ge at 2.46 Å.", "nearest_atoms_Å": ["Li 0.00 0.00 0.00", "Ge -2.22 -0.75 -0.75", "Ge 0.75 2.22 -0.75", "Ge -0.75 0.75 -2.22", "Ge 0.75 -0.75 2.22", "Ge -0.75 -2.22 0.75", "Ge 2.22 0.75 0.75"]}, "Bader_charges_and_volumes_in_r²SCAN": "Li +0.85 e and 3.3 Å³", "elastic_dipole_eV": {"r²SCAN": [5.4, 5.4, 5.4, -0.9, 0.9, 0.9], "HSE06": [5.1, 5.1, 5.1, -0.8, 0.8, 0.8], "PBEsol": [5.1, 5.1, 5.1, -0.8, 0.8, 0.8]}, "relaxation_volume_Å3": {"r²SCAN": 12.1, "HSE06": 11.4, "PBEsol": 11.9}, "relaxation_volume_with_the_Fermi_level_at_the_conduction_band_Å3": {"r²SCAN": 19.5, "HSE06": 19.5, "PBEsol": 19.0}}, "hop": {"largest_moves_between_its_ends": "Li by (-1.4, 1.4, 1.4) Å", "barrier_eV": {"r²SCAN": 0.47, "HSE06": 0.46, "PBEsol": 0.45}, "migration_dipole_eV": {"r²SCAN": [1.3, 1.3, 1.3, -0.9, 0.9, 0.9], "HSE06": [1.3, 1.3, 1.3, -0.8, 0.8, 0.8], "PBEsol": [1.2, 1.2, 1.2, -0.8, 0.8, 0.8]}, "migration_volume_Å3": {"r²SCAN": 3.0, "HSE06": 3.0, "PBEsol": 2.9}, "slopes_of_the_barrier": {"meV_per_%_of_biaxial_strain": {"(0 0 1), (0 1 0), (1 0 0)": {"r²SCAN": -18, "HSE06": -17, "PBEsol": -14}}, "meV_per_%_of_strain_under_uniaxial_stress": {"[1 1 0], [1 0 1], [0 1 -1]": {"r²SCAN": -17, "HSE06": -17, "PBEsol": -15}, "[1 -1 0], [1 0 -1], [0 1 1]": {"r²SCAN": 0, "HSE06": 0, "PBEsol": 2}}}, "classical_rates_with_an_assumed_prefactor_of_1e13_per_s": {"at_400_°C": {"log10_of_hops_per_s": {"r²SCAN": 9.5, "HSE06": 9.5, "PBEsol": 9.6}, "factor_at_1_GPa_of_pressure": {"r²SCAN": 0.72, "HSE06": 0.73, "PBEsol": 0.73}, "range_of_the_methods_in_decades": 0.1}}}, "agreement_of_the_methods": "Each of the defect's volumes and slopes has 3 methods. Of the 7 that aren't close to zero, they agree on every sign, and their range is a median 6% of the largest size.", "series_in_r²SCAN": {"hydrostatic_pressure": {"volume_change_%": [-1.5, 0.0, 1.5], "pressure_GPa": [1.12, 0.0, -1.04], "lowest_form": {"mean_distance_from_Li_to_its_4_nearest_Ge_Å": [2.529, 2.542, 2.554]}, "saddle": {"mean_distance_from_Li_to_its_6_nearest_Ge_Å": [2.446, 2.459, 2.471]}, "barrier_eV": [0.486, 0.466, 0.446]}, "biaxial_strain_on_(0 0 1)_unless_another_is_named": {"strain_%": [-2.0, -1.0, 0.0, 1.0, 2.0], "stress_GPa": [-3.03, -1.46, 0.0, 1.35, 2.52], "volume_change_per_unit_strain": 1.3, "lowest_form": {"mean_distance_from_Li_to_its_4_nearest_Ge_Å": [2.522, 2.532, 2.542, 2.552, 2.563]}, "saddle": {"mean_distance_from_Li_to_its_6_nearest_Ge_Å": [2.438, 2.448, 2.459, 2.469, 2.48]}, "barrier_eV": [0.501, 0.483, 0.466, 0.448, 0.431]}, "uniaxial_stress_along_[1 1 0]_unless_another_is_named": {"strain_%": [-1.0, 0.0, 1.0], "stress_GPa": [-1.42, 0.0, 1.34], "volume_change_per_unit_strain": 0.64, "lowest_form": {"mean_distance_from_Li_to_its_4_nearest_Ge_Å": [2.537, 2.542, 2.547]}, "saddle": {"direction": ["[1 -1 0]", null, "[1 1 0]"], "mean_distance_from_Li_to_its_6_nearest_Ge_Å": [2.456, 2.459, 2.467]}, "barrier_eV": [0.465, 0.466, 0.449]}}, "run_times": ["r²SCAN relaxation and search for lower states of the perfect supercell, in the DFT code (256 atoms): 252 s on 32 vCPUs (AMD EPYC).", "r²SCAN relaxation and search for lower states, in the DFT code (257 atoms): 253 s on 32 vCPUs (AMD EPYC).", "r²SCAN relaxations and searches for lower states under strain of the perfect supercell, in the DFT code, 4 runs (256 atoms): 372 to 753 s each on 32 vCPUs (AMD EPYC).", "r²SCAN relaxations and searches for lower states under strain, in the DFT code (257 atoms): 2,216 s on 32 vCPUs (AMD EPYC).", "r²SCAN saddle search and search for lower states, in the DFT code (257 atoms): 828 s on 32 vCPUs (AMD EPYC).", "r²SCAN saddle searches and searches for lower states under strain, in the DFT code (257 atoms): 1,817 s on 32 vCPUs (AMD EPYC).", "HSE06 relaxation and search for lower states of the perfect supercell, in the DFT code (256 atoms): 84 s on one H200.", "HSE06 relaxation and search for lower states, in the DFT code (257 atoms): 89 s on one H100.", "HSE06 saddle search and search for lower states, in the DFT code (257 atoms): 85 s on one H100.", "PBEsol relaxation and search for lower states of the perfect supercell, in the DFT code (256 atoms): 150 s on 32 vCPUs (AMD EPYC).", "PBEsol relaxation and search for lower states, in the DFT code (257 atoms): 143 s on 32 vCPUs (AMD EPYC).", "PBEsol saddle search and search for lower states, in the DFT code (257 atoms): 147 s on 32 vCPUs (AMD EPYC)."]}